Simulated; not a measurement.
{"formula": "TaVW6", "space_group": "P4/mmm", "property": "plasma frequency and Fermi velocity", "method": {"name": "r²SCAN", "program": "The DFT code and BoltzTraP2 26.3.1", "known_error": "In our tests on 28 metals, its plasma frequencies missed the measured ones by 13% in the median and were mostly too high, most of all in the magnets Fe and FeSn, at 1.7 and 2.6 times the measured."}, "notes": ["BoltzTraP2 interpolated the bands from 396 irreducible k-points. The sums over the Fermi surface are at 300 K, without spin–orbit coupling. The plasma frequency is Drude's, unscreened. All electrons are taken to have one mean free path λ, which isn't calculated. Correlations that make electrons heavier are left out."], "values": {"plasma_frequency_eV": 6.45, "rms_fermi_velocity_1e5_m_per_s": 8.17, "resistivity_times_mean_free_path_1e-16_ohm_m2": 10.8, "lowest_plasma_frequency_eV": 6.32, "highest_plasma_frequency_eV": 6.71, "resistivity_times_mean_free_path_along_best_axis_1e-16_ohm_m2": 10.1, "resistivity_times_mean_free_path_along_worst_axis_1e-16_ohm_m2": 11.2}, "structure": {"cell": {"a": 4.467, "c": 6.325}, "sites": [["Ta", "1a", 0, 0, 0], ["V", "1d", 0.5, 0.5, 0.5], ["W", "1b", 0, 0, 0.5], ["W", "1c", 0.5, 0.5, 0], ["W", "4i", 0, 0.5, 0.2548]], "relaxed_in": "r²SCAN", "starting_structure": "a calculated one from the Open Quantum Materials Database"}, "ground_state": {"method": "r²SCAN", "program": "dft", "energy_above_hull_meV_per_atom": 14, "magnetic_order": "none"}, "notes_on_the_results": {"notes": ["The plasma frequency is 6.32 eV in the ab plane and 6.71 along c, with a root mean square of 6.45. On their own k-mesh, these sums have 0.38 states per eV and atom at the Fermi level.", "The resistivity times λ is 11.2 × 10⁻¹⁶ Ω m² in the ab plane and 10.1 along c, with a harmonic mean of 10.8."]}, "run_times": {"this_property": ["r²SCAN single point with band energies, 2 runs (8 atoms, 392 k-points): 14 s (bands at 72 k-points) and 15 s (bands at 168 k-points) on 4 vCPUs (AMD EPYC).", "r²SCAN single point with band energies, 3 runs (8 atoms, 392 k-points): from 8 s (bands at 396 k-points) to 11 s (bands at 320 k-points) on 16 vCPUs (AMD EPYC), summing to 30 s.", "BoltzTraP2, band interpolation and Boltzmann transport, 3 runs (8 atoms, 10 bands): from 14 s (168 irreducible k-points) to 19 s (396 irreducible k-points) on 4 vCPUs (AMD EPYC), summing to 49 s.", "Together these used 13 vCPU-minutes."]}}